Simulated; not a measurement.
{"formula": "NaTlHg2Cl8", "space_group": "P-1", "property": "refractive index and optical absorption", "method": {"name": "r²SCAN+rVV10 by independent particles, moved to HSE06's gap, without excitons, local fields, phonons or spin–orbit coupling", "program": "dft", "known_error": "In our tests on 54 crystals with direct gaps over 1.2 eV, it missed the refractive index measured below the gap by 3% on average, while Abbe numbers were about a quarter too high, and absorption near the edge was often only half the measured."}, "notes": ["If p, d or f levels of Tl and Hg form a band edge, spin–orbit coupling mixes them, which can brighten a weak or forbidden transition, though not one that parity forbids, and can shrink the spread between polarisations.", "The onsets share the error of HSE06's gap. In our tests on 150 semiconductors to which it gave 1 to 4 eV, HSE06 missed the measured gap by 0.3 eV on average, and was up to about 1 eV too narrow in ionic ones.", "Coordinates of k are in the reciprocal axes of the conventional cell.", "The remaining notes are on the crystal's structure and ground state.", "The gap of a halide in r²SCAN+rVV10 is typically 25 to 35% too narrow, by our tests."], "structure": {"cell": {"a": 6.234, "b": 6.609, "c": 7.901, "alpha": 93.76, "beta": 99.74, "gamma": 91.46}, "sites": [["Na", "1a", 0, 0, 0], ["Tl", "1b", 0, 0, 0.5], ["Hg", "2i", 0.4855, 0.4998, 0.7528], ["Cl", "2i", 0.2306, 0.8544, 0.2906], ["Cl", "2i", 0.2529, 0.8741, 0.7582], ["Cl", "2i", 0.2409, 0.3645, 0.5042], ["Cl", "2i", 0.2478, 0.3685, 0.0135]], "relaxed_in": "r²SCAN+rVV10", "starting_structure": "a calculated one from the Alexandria database"}, "values": {"refractive_index_at_long_wavelengths": 1.94, "electronic_permittivity": 3.77, "refractive_index_at_589_nm": 2.02, "refractive_index_at_589_nm_by_polarisation": {"at 38° from b": 1.91, "at 45° from a": 2.04, "at 43° from c": 2.11}, "birefringence_at_long_wavelengths": 0.178, "birefringence_at_589_nm": 0.198, "abbe_number": 15, "onset_of_direct_absorption_at_1_per_μm_eV": 3.17, "onset_above_band_gap_eV": 0.33, "onset_of_direct_absorption_at_10_per_μm_eV": 3.47, "direct_absorption_at_589_nm_per_μm": 0, "efficiency_of_an_ideal_solar_cell_0.5_μm_thick_by_direct_absorption_percent": 2.7}, "ground_state": {"method": "r²SCAN+rVV10", "program": "dft", "energy_above_hull_meV_per_atom": 23, "magnetic_order": "none"}, "notes_on_the_results": {"notes": ["Every transition is moved up by 0.77 eV, which makes the least direct gap 3.09 eV, as in HSE06. The band gap in HSE06 is 2.83 eV, and without phonons nothing is absorbed between the two.", "The transition across r²SCAN+rVV10's least direct gap, at a point near k = (0.1, −0.11, 0.03), is weak: its Kane energy 2|p|²/m is 0.12 eV, as a mean over polarisations. The first transition at that point whose mean Kane energy is 1 eV or more lies 1.82 eV higher.", "Some polarisation reaches 1 per μm at 3.11 eV, and at 3.38 eV all of them do, a spread of 0.27 eV. The first polarisation lies at 20° from b and the last at 9° from c, 80° apart.", "Up to 10 eV, the mean ε₂, smoothed by 0.1 eV, has peaks of 1.7 at 3.8 eV, 3.9 at 5.7 eV, 3.7 at 7.6 eV and 3.9 at 8.3 eV.", "Sunlight (AM1.5G) offers 2.9 mA/cm² above the band gap of 2.83 eV, of which a film 500 nm thick on a mirror, with no reflection at its front, absorbs 1.2 by direct transitions. With only the radiative loss of a perfect absorber with that gap, a film's efficiency would be 2.7%."]}, "run_times": {"this_property": ["HSE06 single point with band energies (12 atoms, 36 k-points, bands at 7 k-points): 48 s on 16 vCPUs (Intel Xeon).", "r²SCAN+rVV10 single point with independent-particle optics (12 atoms, 60 k-points, 117 bands, k·p interpolation between the k-points): 22 s on 16 vCPUs (AMD EPYC).", "r²SCAN+rVV10 single point with independent-particle optics (12 atoms, 60 k-points, 1 k-point for the optics, 22 empty bands): 15 s on 16 vCPUs (Intel Xeon).", "Together these used 23 vCPU-minutes."]}}